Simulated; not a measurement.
{"formula": "NaAuO2", "space_group": "Cmcm", "property": "orbital make-up of the electronic states", "method": {"name": "r²SCAN, with Löwdin's projections of the states", "program": "our DFT code", "known_error": "In our tests on 61 crystals, our DFT code and VASP agreed within 0.05 eV on a centre and 1 point on a share nine times in ten, but another choice of orbitals often changes a share by 10 to 60% of itself, and typically moves a centre by 0.1 eV, or by 0.3 for an early metal's d and 0.7 for a metal's p."}, "notes": ["Our DFT code projects the states on free atoms' orbitals, made orthogonal by Löwdin's method, and our own script averages over energy, so counts and shares are approximate.", "A shell's centre is the mean energy of the middle 80% of its filled states, over all its element's atoms, and its marks are the means around their 10% and 90% points. Its count includes its share of the bonds, so a formally empty shell has one too.", "What a shell has below the lowest energy that is counted, as in the 2s bands of N, O and F, is left out, so its count can be short.", "Energies are from the valence-band top, and states are counted down to −12 eV. A shell may have gaps between its marks, so its centre is a mean and needn't be a level. Weight in a distant band can pull a mark far out, and the centre too.", "The shares of the highest filled and the lowest empty state are means over any states that are degenerate with them. Those within 0.3 eV can differ, since a flatter band nearby can outweigh that state.", "The rest of the states lies in shells that aren't named, such as most elements' outer s, or in no orbital, as between the atoms. Most metals' empty p shells aren't projected on, so their neighbours' counts and shares take in part of that weight.", "These states are calculated without spin–orbit coupling, which would split Au 5d.", "The remaining notes are on the crystal's structure and ground state.", "A real form can lie above another if it is made at high pressure or temperature. DFT can also misrank two forms, as r²SCAN puts rutile above anatase, and hcp Co above bcc.", "In our tests on compounds of Rh, Ir, Pd, Pt or Au with oxygen or a halogen, the gap in r²SCAN was typically 30 to 50% narrower than HSE06's, which may itself be too wide."], "values": {"filled_shells": {"Au 5d": {"electrons_per_atom": 8.8, "centre_eV": -4.31, "lower_mark_eV": -6.8, "upper_mark_eV": -1.3}, "O 2p": {"electrons_per_atom": 5.0, "centre_eV": -3.13, "lower_mark_eV": -6.5, "upper_mark_eV": -0.7}}, "shares_within_0.3_eV_of_the_valence_band_top_percent": {"O 2p": 73, "Au 5d": 26, "the rest": 1}, "shares_within_0.3_eV_of_the_conduction_band_bottom_percent": {"Au 5d": 41, "O 2p": 41, "the rest": 18}, "shares_of_the_highest_filled_state_percent": {"O 2p": 76, "Au 5d": 24, "the rest": 1}, "shares_of_the_lowest_empty_state_percent": {"Au 5d": 42, "O 2p": 36, "the rest": 22}}, "structure": {"cell": {"a": 3.549, "b": 11.238, "c": 5.885}, "sites": [["Na", "4c", 0, 0.2163, 0.25], ["Au", "4c", 0, 0.4967, 0.25], ["O", "8f", 0, 0.3786, 0.5069]], "relaxed_in": "r²SCAN", "starting_structure": "a calculated one from the Materials Project"}, "ground_state": {"method": "r²SCAN", "program": "our DFT code", "energy_above_hull_meV_per_atom": 51, "magnetic_order": "none"}, "notes_on_the_results": {"notes": ["The remaining notes are on the crystal's structure and ground state.", "The crystal lies 51 meV per atom above another structure of this formula, one built by analogy with a form of NaAuSe₂, in space group P2_1/c."]}, "run_times": {"this_property": ["Our DFT code, r²SCAN single point with density of states (8 atoms, 320 k-points, 2,560-point k-mesh for the density of states): 12 s on 16 vCPUs (AMD EPYC)."]}}